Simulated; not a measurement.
{"formula": "Cu2NiAsO6", "space_group": "C2/c", "property": "magnetic ordering temperature, exchange couplings and magnons", "method": {"name": "r²SCAN+U (U = 3 eV on Cu and 2.4 eV on Ni) fit to collinear orders' energies, with a classical Monte Carlo", "program": "The DFT code and UppASD 6.0.2", "known_error": "On oxides and fluorides with a U it was mostly too low, and came within a quarter of the measured ordering temperature for 7 of 9 in our first test but only 1 of 11 in a second, where it gave 0.1 to 2 times the measured one, and it was far too high for a ferromagnetic iodide."}, "notes": ["These values belong to the calculated collinear order, which may well not be the real one, and another order would have others.", "The couplings are from the energies of collinear orders, with the relaxed crystal held. 22 runs were made, in cells of up to 40 atoms. The k-meshes have 24 to 48 points.", "Without a U, this fit gave KCuF₃ five times its measured temperature, so with spins on Cu its temperatures may be far too high.", "The Curie–Weiss temperature is much rougher than an ordering temperature, and can have the wrong sign where couplings compete.", "A coupling's neighbours are the number of such pairs that an atom of its first site has, on average.", "With the same couplings, quantum spins S would have mean-field and Curie–Weiss temperatures (S + 1)/S times as large as these classical ones.", "With a U the couplings and magnons may still be too strong. Classical spins order too low, which can hide that in the temperature.", "The remaining notes are on the crystal's structure and ground state.", "In our tests on ten oxides and oxychlorides of divalent Cu, the gap in r²SCAN with a U missed measured ones by 0.4 eV on average, and was from 1.0 too narrow to 0.4 too wide.", "r²SCAN+U can choose the wrong magnetic order, or give one to a crystal that really has none.", "Where Cu is beyond divalent, the gap and the moments can be false: r²SCAN with a U gave both to LaCuO₃, whose films are paramagnetic metals (Wang et al., arXiv:2504.07369, 2025)."], "caution": "Some of these results are doubtful; see the notes after them.", "structure": {"cell": {"a": 9.624, "b": 8.345, "c": 4.977, "beta": 83.57}, "sites": [["Cu", "8f", 0.2269, 0.1318, 0.236], ["Ni", "4e", 0, 0.4201, 0.25], ["As", "4e", 0, 0.777, 0.25], ["O", "8f", 0.1108, 0.2685, 0.0342], ["O", "8f", 0.1047, 0.411, 0.5863], ["O", "8f", 0.1218, 0.0963, 0.585]], "relaxed_in": "r²SCAN+U (U = 3 eV on Cu and 2.4 eV on Ni)", "starting_structure": "a calculated one from the Alexandria database"}, "values": {"neel_temperature_K": 36, "mean_field_temperature_K": 187, "curie_weiss_temperature_K": -174, "model_keeps_the_order": null, "magnon_bandwidth_meV": null, "mean_spins_with_what_they_induce_μB": {"Cu": 1.0, "Ni": 1.0}, "chief_couplings": [{"pair": "Ni–Ni", "distance_Å": 2.82, "neighbours": 2, "spins": "opposed", "J_meV": -3.5}, {"pair": "Cu–Cu", "distance_Å": 3.06, "neighbours": 1, "spins": "opposed", "J_meV": -7.8}, {"pair": "Cu–Cu", "distance_Å": 5.27, "neighbours": 1, "spins": "parallel", "J_meV": -2.2}, {"pair": "Cu–Ni", "distance_Å": 3.17, "neighbours": 1, "spins": "parallel", "J_meV": 1.4}, {"pair": "Cu–Ni", "distance_Å": 3.89, "neighbours": 1, "spins": "opposed", "J_meV": -28.3}]}, "ground_state": {"method": "r²SCAN+U", "program": "dft", "energy_above_hull_meV_per_atom": 92, "magnetic_order": "antiferromagnetic"}, "notes_on_the_results": {"notes": ["They are fitted to E = −Σ J e·e over pairs of unit vectors, so a positive J favours parallel spins. There are 16 couplings, out to 5.3 Å, which take in those of longer bonds. Of the couplings, 11 are too small to tell from none, and taken as none. The fit misses the energies by 1.2 meV per spin, where those energies span 46 meV per spin. So large a misfit could hide weak couplings that matter, so the results are rough.", "All of one atom's couplings add up to: Cu +35.3, Ni +66.5 meV. In such a sum each counts as positive where it favours this order. In the model, parallel spins lie 45 meV per spin above this order, with the structure held.", "Cooled in UppASD, the model ends in a spiral or canted state, 0.12 meV per spin below this order. That gain is 0.5% of the cooled state's energy. In that state the Ni–Ni pairs at 2.82 Å that are opposed in this order have a mean cosine of −0.66, and the Cu–Cu pairs at 5.27 Å that are parallel in this order have a mean cosine of −0.17. The gain is under twice what the fit misses its own energies by, so it doesn't show which state is really lower.", "In a classical Monte Carlo (UppASD) the cooled state orders at 36 K, against 187 K in mean field. That state isn't the collinear order that was calculated, but is nearly level with it and has no net moment either, so its temperatures are taken for the crystal's.", "The remaining notes are on the crystal's structure and ground state.", "The crystal's relaxation moved far from the starting structure."]}, "run_times": {"this_property": ["r²SCAN+U single point, 5 runs (20 atoms, 48 k-points, spin-polarised): 20 to 36 s each on 4 vCPUs (AMD EPYC), summing to 2.4 min.", "r²SCAN+U single point, 17 runs (spin-polarised): from 10 s (20 atoms, 48 k-points) to 35 s (40 atoms, 24 k-points) on 16 vCPUs (AMD EPYC), summing to 5.4 min.", "UppASD, classical Heisenberg Monte Carlo temperature scan with the model's ground state (6 spins and 14 couplings per cell, supercells of some thousands of spins): 25 s on 16 vCPUs (Intel Xeon).", "Together these used 1.7 vCPU-hours."]}}